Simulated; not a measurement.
{"formula": "Cs2GeTe4", "space_group": "Pnma", "property": "Bader charges", "method": {"name": "r²SCAN+rVV10, with Bader's analysis of the density", "program": "our DFT code", "known_error": "In our tests on over 100 crystals, our DFT code's and VASP's mean charges of an element differed by 0.01 e in the median, and by about 0.3 e at most, in perchlorates, where our DFT code's match a calculation with all the electrons."}, "notes": ["Sites are numbered by element in the order of the structure's list, and are given only where an element's atoms differ by 0.05 e or more.", "A Bader charge is not an oxidation state: in a salt it's usually smaller, and in an alloy it also counts how the atoms share the space.", "Our own script averages the atoms' charges, and gives any maximum of the density on a bond between two like atoms of a non-metal or metalloid to those atoms.", "The values leave out spin–orbit coupling.", "The remaining notes are on the crystal's structure and ground state.", "Without spin–orbit coupling, a narrow gap in r²SCAN+rVV10 of a compound of Sb, Te, Hg or Tl can be too wide as well as too narrow."], "caution": "The crystal's structure or ground state is in some doubt; see the notes after the results.", "structure": {"cell": {"a": 12.548, "b": 11.559, "c": 7.642}, "sites": [["Cs", "8d", 0.1447, 0.0573, 0.0965], ["Ge", "4c", 0.4381, 0.25, 0.9931], ["Te", "4c", 0.2891, 0.25, 0.7582], ["Te", "4c", 0.3817, 0.25, 0.3162], ["Te", "8d", 0.0696, 0.0767, 0.5861]], "relaxed_in": "r²SCAN+rVV10", "starting_structure": "a calculated one from the Materials Project"}, "values": {"mean_charges_e": {"Cs": 0.76, "Ge": 0.4, "Te": -0.48}, "charges_of_unlike_sites_e": {"Te1": -0.65, "Te2": -0.63, "Te3": -0.33}, "mean_basin_volumes_Å3": {"Cs": 39.0, "Ge": 20.2, "Te": 44.7}}, "ground_state": {"method": "r²SCAN+rVV10", "program": "our DFT code", "energy_above_hull_meV_per_atom": 0, "magnetic_order": "none"}, "notes_on_the_results": {"notes": ["The remaining notes are on the crystal's structure and ground state.", "Learned potentials relaxed some other structures of this formula and put them higher, and DFT didn't calculate them, so one may still be lower."]}, "run_times": {"this_property": ["Our DFT code, r²SCAN+rVV10 single point with Bader charges (28 atoms, 54 k-points): 46 s on 16 vCPUs (AMD EPYC)."]}}